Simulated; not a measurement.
{"formula": "Ba3Sc2Ge4O14", "space_group": "C2", "property": "Pockels effect", "method": {"name": "r²SCAN perturbation theory for χ⁽²⁾, the Raman tensors, the Born charges and the vibrations at Γ, in a clamped cell at 0 K and at low optical frequency", "program": "The DFT code, with our own scripts for combining those by Veithen, Gonze and Ghosez's formula", "known_error": "In our tests on ten bulk crystals with gaps over 1.5 eV in r²SCAN, a main entry was typically 16% from the measured one and 0.6 to 1.3 times it, but three or four times off against films of AlN and GaN, and other entries were rougher."}, "notes": ["r is in Voigt's notation, with x along a, y along b and z normal to both. Symmetry gives the entries that aren't listed, and all change sign in the inverted crystal.", "Each largest value is over all polarisations of the light and directions of the field. The field's sense, which isn't given, is the one that makes r positive, and its parts' signs follow that.", "A field E changes the refractive index n by −n³rE/2.", "The electrons' and the ions' parts are given for the six largest entries only.", "The remaining notes are on the crystal's structure and ground state.", "The gap in r²SCAN is typically 20 to 30% too narrow, by our tests."], "values": {"largest_r_pm_per_V": 2.58, "largest_n3r_pm_per_V": 16.6, "largest_n3r_over_the_permittivity_along_the_field_pm_per_V": 1.45, "of_the_largest_r": {"light_polarised": "at θ = 50° from z and φ = 180° from x", "field": "along b", "electrons_part_pm_per_V": 0.6, "ions_part_pm_per_V": 1.98, "clamped_permittivity_along_the_field": 11.5, "vibrations_that_give_most": [{"frequency_cm-1": 328, "part_pm_per_V": 0.41, "kinetic_energy": "70% on O, 18% on Ge and 11% on Sc"}]}, "r_pm_per_V": {"r63": -1.83, "r52": -1.75, "r22": -1.54, "r12": 1.12, "r43": 0.95, "r32": 0.5, "r41": -0.4, "r61": 0.4}, "electrons_parts_pm_per_V": {"r63": -0.42, "r52": -0.4, "r22": -0.57, "r12": 0.27, "r43": 0.11, "r32": 0.1}, "ions_parts_pm_per_V": {"r63": -1.41, "r52": -1.34, "r22": -0.97, "r12": 0.85, "r43": 0.84, "r32": 0.4}, "refractive_indices_for_light_polarised": {"at θ = 66° from z and φ = 0° from x": 1.829, "along b": 1.829, "at θ = 24° from z and φ = 180° from x": 1.866}}, "structure": {"cell": {"a": 15.1, "b": 8.331, "c": 5.438, "beta": 91.66}, "sites": [["Ba", "2a", 0, 0, 0], ["Ba", "4c", 0.209, 0.6665, 0.9862], ["Sc", "2a", 0, 0.4537, 0], ["Sc", "2b", 0, 0.6641, 0.5], ["Ge", "4c", 0.1258, 0.3338, 0.4705], ["Ge", "4c", 0.1683, 0.9588, 0.5112], ["O", "4c", 0.0612, 0.2683, 0.224], ["O", "4c", 0.0673, 0.6162, 0.199], ["O", "4c", 0.0881, 0.8417, 0.6478], ["O", "4c", 0.0917, 0.4733, 0.687], ["O", "4c", 0.1575, 0.156, 0.6421], ["O", "4c", 0.1746, 0.9543, 0.1981], ["O", "4c", 0.2288, 0.3985, 0.3406]], "relaxed_in": "r²SCAN", "starting_structure": "a guess, made by putting other elements into another crystal's structure, and relaxing or resizing it with learned potentials"}, "ground_state": {"method": "r²SCAN", "program": "dft", "energy_above_hull_meV_per_atom": 1, "magnetic_order": "none"}, "notes_on_the_results": {"notes": ["The electrons' response keeps r²SCAN's own gap, which is about 3.7 eV on its k-mesh, though a mesh can miss the band edges. The cell is clamped, as above its acoustic resonances, so the part that a piezoelectric strain adds is left out.", "The product n³r is largest for about the same light and field as r.", "The ratio of n³r to the clamped permittivity along the field is largest for about the same light and field as r."]}, "run_times": {"this_property": ["r²SCAN DFPT Raman tensors and χ⁽²⁾ with their ground state (23 atoms, 12 k-points, 36-point k-mesh for the density and further k-points of its own for the field's response): 3.0 min on 16 vCPUs (Intel Xeon).", "r²SCAN DFPT Γ-point phonons, permittivity and Born charges with their ground state (23 atoms, 30 k-points, further k-points of its own for the field's response): 1.7 min on 16 vCPUs (Intel Xeon).", "Together these used 74 vCPU-minutes."]}}